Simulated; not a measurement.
{"formula": "MgFeIn4", "space_group": "Pmma", "property": "plasma frequency and Fermi velocity", "method": {"name": "r²SCAN", "program": "The DFT code and BoltzTraP2 26.3.1", "known_error": "In our tests on 28 metals, its plasma frequencies missed the measured ones by 13% in the median and were mostly too high, most of all in the magnets Fe and FeSn, at 1.7 and 2.6 times the measured."}, "notes": ["BoltzTraP2 interpolated the bands from 360 irreducible k-points. The sums over the Fermi surface are at 300 K, without spin–orbit coupling. The plasma frequency is Drude's, unscreened. All electrons are taken to have one mean free path λ, which isn't calculated. Correlations that make electrons heavier are left out.", "These are the figures of the magnetic order that is given, and can change much with that order.", "The remaining notes are on the crystal's structure and ground state.", "r²SCAN puts the magnetic metals Cr, Fe and Co too low in energy beside many of their compounds, so one that has been made can seem unstable, most of all where that element is among its competing phases.", "r²SCAN can give a metal moments that are too large, or that the real one lacks, and can choose the wrong order."], "caution": "The crystal's structure or ground state is in some doubt; see the notes after the results.", "structure": {"cell": {"a": 9.065, "b": 3.984, "c": 7.331}, "sites": [["Mg", "2e", 0.25, 0, 0.4296], ["Fe", "2e", 0.25, 0, 0.8138], ["In", "2a", 0, 0, 0], ["In", "2f", 0.25, 0.5, 0.0994], ["In", "4j", 0.0682, 0.5, 0.6796]], "relaxed_in": "r²SCAN", "starting_structure": "a guess, made by putting other elements into a known structure and scaling its cell"}, "values": {"plasma_frequency_eV": 3.28, "rms_fermi_velocity_1e5_m_per_s": 5.21, "resistivity_times_mean_free_path_1e-16_ohm_m2": 25.6, "lowest_plasma_frequency_eV": 2.32, "highest_plasma_frequency_eV": 4.21, "resistivity_times_mean_free_path_along_best_axis_1e-16_ohm_m2": 16.4, "resistivity_times_mean_free_path_along_worst_axis_1e-16_ohm_m2": 48.5}, "ground_state": {"method": "r²SCAN", "program": "dft", "energy_above_hull_meV_per_atom": 115, "magnetic_order": "antiferromagnetic"}, "notes_on_the_results": {"notes": ["The plasma frequency is 4.21 eV along b, 3.03 along c and 2.32 along a, with a root mean square of 3.28. On their own k-mesh, these sums have 0.33 states per eV and atom at the Fermi level.", "The resistivity times λ is 16.4 × 10⁻¹⁶ Ω m² along b, 27.9 along c and 48.5 along a, with a harmonic mean of 25.6.", "The remaining notes are on the crystal's structure and ground state.", "The crystal's relaxation moved far from the starting structure."]}, "run_times": {"this_property": ["r²SCAN single point with band energies, 5 runs (12 atoms, 320 k-points, spin-polarised): from 38 s (bands at 60 k-points) to 99 s (bands at 320 k-points) on 16 vCPUs (AMD EPYC), summing to 5.8 min.", "BoltzTraP2, band interpolation and Boltzmann transport, 3 runs (12 atoms, 14 bands): from 5 s (156 irreducible k-points) to 7 s (360 irreducible k-points) on 4 vCPUs (AMD EPYC), summing to 18 s.", "Together these used 95 vCPU-minutes."]}}